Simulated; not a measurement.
{"formula": "CrFeRh6", "space_group": "P4/mmm", "property": "optical response and colour of a metal", "method": {"name": "r²SCAN", "program": "dft", "known_error": "In our tests on 21 metals, its reflectance near 633 nm missed the measured one by 4 percentage points in the median, but by 19 to 28 in copper, TiN and AuAl₂, and in an earlier test by 38 in VN."}, "notes": ["The spectrum is that of independent particles, without local fields or spin–orbit coupling. The free electrons' damping isn't calculated, but taken as 0.1 eV. The transitions between bands are smeared by 0.1 eV, and their lifetimes, which would smooth peaks and dips, are left out.", "A reflectance is a flat surface's at normal incidence, and the colour is that of its mirror reflection in daylight. They and ε are means over polarisations. The film is free-standing and has that mean ε, and the sunlight is AM1.5G. The sphere is far smaller than the wavelength, and a value for a range is a mean over photon energy.", "These are the figures of the magnetic order that is given, and can change much with that order. The plasma energy and colour can be far off if the moments are false.", "The lowest plasmon is taken as the first energy at which ε₁ rises through zero with an ε₂ under 2, or under 5 if that zero is sharp. The strongest peak of energy loss can lie far higher. Over 8 eV ε₁ often grazes zero, so the plasmon can be many eV wide, and another zero could have counted. Its energy hasn't been tested against measurement.", "The remaining notes are on the crystal's structure and ground state.", "r²SCAN puts the magnetic metals Cr, Fe and Co too low in energy beside many of their compounds, so one that has been made can seem unstable, most of all where that element is among its competing phases.", "r²SCAN can give a metal moments that are too large, or that the real one lacks, and can choose the wrong order."], "structure": {"cell": {"a": 3.777, "c": 7.577}, "sites": [["Cr", "1a", 0, 0, 0], ["Fe", "1b", 0, 0, 0.5], ["Rh", "1c", 0.5, 0.5, 0], ["Rh", "1d", 0.5, 0.5, 0.5], ["Rh", "4i", 0, 0.5, 0.2488]], "relaxed_in": "r²SCAN", "starting_structure": "a calculated one from the Alexandria database"}, "values": {"unscreened_plasma_energy_of_free_electrons_eV": 5.49, "least_unscreened_plasma_energy_over_polarisations_eV": 5.17, "polarisation_of_plasmon_and_onset": "none, as they are those of the mean ε", "lowest_plasmon_eV": 9.08, "interband_onset_eV": null, "reflectance_percent": {"450 nm": 72, "550 nm": 73, "633 nm": 75, "650 nm": 75}, "permittivity_at_633_nm": {"ε1": -23, "ε2": 37}, "interband_ε2": {"0.5 eV": 181, "0.75 eV": 91, "1 eV": 71, "1.25 eV": 58, "1.5 eV": 52, "2 eV": 35, "3 eV": 18, "5 eV": 4.8}, "plasmonic_quality_−ε1/ε2_at_633_nm": 0.63, "colour_CIELAB": {"L*": 89, "a*": 1, "b*": 1, "C*": 1}, "sunlight_absorbed_by_an_opaque_piece_percent": 24, "daylight_through_a_10_nm_film_percent": 11, "width_of_hyperbolic_range_eV": 0.0, "absorption_of_a_small_sphere_in_water_um2_per_um3": {"400 to 700 nm": 8.0, "700 to 1350 nm": 2.2}, "mean_interband_ε2_from_800_to_2500_nm": 81}, "ground_state": {"method": "r²SCAN", "program": "dft", "energy_above_hull_meV_per_atom": 11, "magnetic_order": "ferrimagnetic"}, "notes_on_the_results": {"notes": ["The free electrons' plasma energy is 5.49 eV (5.6 across c and 5.2 along c). With the transitions between bands, the lowest plasmon lies at 9.08 eV, where the mean ε₁ rises through zero and ε₂, with the free electrons' part, is 1.6.", "The mean ε₂ of the transitions between bands is already over 1 at 0.3 eV, the lowest energy that is looked at, so no onset is given. A clear window, in which it stays under 1 just above the plasmon, is looked for only where the plasmon lies under 5 eV.", "The absorption of a small sphere of it in water has no strong, clear peak between 0.5 and 5 eV, but rises to 89 μm² per μm³ by 5 eV. The sphere's plasmon needs ε₁ near −3.5 and a small ε₂."]}, "run_times": {"this_property": ["r²SCAN single point with independent-particle optics (8 atoms, 810 k-points, 405-point k-mesh for the optics, 144 bands, k·p interpolation between the k-points, spin-polarised): 3.1 min on 4 vCPUs (AMD EPYC)."]}}